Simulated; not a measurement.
{"formula": "C18H15ClN2", "space_group": "P-1", "property": "spin–orbit splittings at the band edges", "method": {"name": "r²SCAN with spin–orbit coupling", "program": "dft", "known_error": "In our tests on 11 semiconductors with no atom heavier than tellurium, r²SCAN's split-off energies were typically 5% under the measured ones (in Carrier and Wei, arXiv:cond-mat/0403409), while its gaps are usually too narrow, and its spin splittings have had only one test against measurement (Sakano et al., arXiv:1205.3005)."}, "notes": ["The bands, and so the gap, were made self-consistent with spin–orbit coupling, with no atom moved.", "The crystal has an inversion, which with time reversal keeps every level twofold, so no band's spins are split.", "Coordinates of k are in the reciprocal axes of the conventional cell.", "The remaining notes are on the crystal's structure and ground state.", "In a crystal of molecules, the gap in r²SCAN+rVV10 was typically 35 to 45% narrower than by G₀W₀ in our tests."], "values": {"r²SCAN_gap_without_the_coupling_eV": 2.48, "r²SCAN_gap_with_the_coupling_eV": 2.48, "valence_top_at": "zone-boundary point k = (0.5, 0, 0)", "conduction_bottom_at": "near k = (0.35, −0.17, 0.27)", "valence_spin_splitting_meV": 0, "valence_spin_splitting_coefficient_α_eV_Å": 0, "conduction_spin_splitting_meV": 0, "conduction_spin_splitting_coefficient_α_eV_Å": 0}, "structure": {"cell": {"a": 7.3, "b": 9.304, "c": 11.226, "alpha": 79.07, "beta": 75.08, "gamma": 76.96}, "sites": [["C", "2i", 0.0798, 0.2923, 0.4575], ["C", "2i", 0.1018, 0.1679, 0.5465], ["C", "2i", 0.2375, 0.8905, 0.6926], ["C", "2i", 0.2381, 0.7677, 0.795], ["C", "2i", 0.2128, 0.3822, 0.8315], ["C", "2i", 0.2263, 0.5207, 0.8593], ["C", "2i", 0.2567, 0.7875, 0.9126], ["C", "2i", 0.2202, 0.3809, 0.4196], ["C", "2i", 0.2605, 0.67, 0.0069], ["C", "2i", 0.2241, 0.2572, 0.9182], ["C", "2i", 0.2481, 0.529, 0.9806], ["C", "2i", 0.2615, 0.1309, 0.6015], ["C", "2i", 0.2756, 0.6901, 0.1325], ["C", "2i", 0.2575, 0.3983, 0.0676], ["C", "2i", 0.2476, 0.2631, 0.0383], ["C", "2i", 0.2647, 0.1241, 0.1304], ["C", "2i", 0.3823, 0.3451, 0.4703], ["C", "2i", 0.4003, 0.2226, 0.5614], ["H", "2i", 0.0083, 0.9005, 0.4212], ["H", "2i", 0.0468, 0.6787, 0.5822], ["H", "2i", 0.1416, 0.6764, 0.2013], ["H", "2i", 0.1522, 0.0615, 0.1353], ["H", "2i", 0.2051, 0.8667, 0.6091], ["H", "2i", 0.1958, 0.3785, 0.7391], ["H", "2i", 0.2026, 0.4801, 0.3523], ["H", "2i", 0.2683, 0.8969, 0.9265], ["H", "2i", 0.2165, 0.1517, 0.8934], ["H", "2i", 0.3024, 0.8009, 0.1314], ["H", "2i", 0.2745, 0.403, 0.1598], ["H", "2i", 0.2545, 0.1485, 0.2234], ["H", "2i", 0.3927, 0.609, 0.1644], ["H", "2i", 0.4038, 0.05, 0.1037], ["H", "2i", 0.495, 0.411, 0.4392], ["N", "2i", 0.2199, 0.6395, 0.7685], ["N", "2i", 0.2771, 0.0153, 0.6992], ["Cl", "2i", 0.4006, 0.8179, 0.3725]], "relaxed_in": "r²SCAN+rVV10", "starting_structure": "a measured one from the Crystallography Open Database"}, "ground_state": {"method": "r²SCAN+rVV10", "program": "dft", "energy_above_hull_meV_per_atom": 214, "magnetic_order": "none"}, "notes_on_the_results": {"notes": ["Without the coupling, neither edge is a threefold level that lies clear of the other bands, so no split-off energy is given.", "The remaining notes are on the crystal's structure and ground state.", "Its volume ends 7% smaller than in the measured structure from which it began. The calculation leaves out thermal and zero-point expansion."]}, "run_times": {"this_property": ["r²SCAN single point, 2 runs (72 atoms): 17 s (18 k-points) and 39 s (60 k-points) on 16 vCPUs (Intel Xeon).", "r²SCAN single point with band energies, 3 runs (72 atoms, 18 k-points): from 26 s (bands at 15 k-points) to 57 s (bands at 96 k-points) on 16 vCPUs (Intel Xeon), summing to 1.9 min.", "r²SCAN+SOC single point with band energies (72 atoms, 18 k-points, with a search for the band edges over many further k-points): 87 s on 16 vCPUs (Intel Xeon).", "Together these used 68 vCPU-minutes."]}}